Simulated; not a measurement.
{"formula": "Sr3BiAs", "space_group": "Pmmn", "property": "lattice thermal conductivity", "of": {"temperature_K": 300}, "method": {"name": "the phonons' Boltzmann equation with three-phonon, four-phonon and isotope scattering, and wave-like tunnelling between branches, on forces from r²SCAN+rVV10", "program": "The DFT code, phono3py 4.13 and FourPhonon 1.3, with our own scripts for the force constants", "known_error": "In our test of r²SCAN near 300 K on 7 crystals with such strongly damped phonons, it was typically a factor of 1.4 from the measured value, and mostly too low."}, "notes": ["The crystal is taken as perfectly ordered, and any mixing of its elements on one kind of site, as in a solid solution, would usually lower the conductivity, and greatly if their masses differ widely.", "The conductivity is a mean over directions, for the perfect lattice as it is at 0 K, whether or not that survives to this temperature.", "The force constants were fitted to the forces in 128 randomly displaced supercells, with Born charges found by perturbation theory with r²SCAN.", "The strongest bonds set the cubic forces' share, which says little of a loosely held atom.", "The carriers' medians are weighted by the heat that each mode carries, and that of the free path needn't be the product of the other two. These medians follow whichever modes still carry the heat, so more scattering can raise them.", "Branches are counted from the lowest at each wavevector.", "The phonons' mesh has 945 wavevectors, and a listed mode's share of the heat is that of all its equivalent wavevectors together. The modes nearest Γ also stand for the longer waves that the mesh misses, so their shares, and those of the lowest frequencies, depend on the mesh. The four-phonon rates are sampled at random, so the lifetime and share of a mode that is scattered mostly that way can be far off.", "Tunnelling between branches is in the conductivity, and is left out of the shares of the heat and of the medians.", "An element's sites are numbered in the order in which the structure lists them.", "Wavevectors q are in the reciprocal axes of the conventional cell.", "The vibrations are calculated without spin–orbit coupling, which can shift them with such heavy atoms.", "The remaining notes are on the crystal's structure and ground state.", "Without spin–orbit coupling, the gap in r²SCAN+rVV10 of a compound of Pb, Bi or Po can be far wider than the real one, as it is in PbTe and Bi₂Te₃.", "With spin–orbit coupling a gap in r²SCAN+rVV10 is usually too narrow, so it needn't be nearer the real one than the gap without."], "caution": "Some of these results are doubtful; see the notes after them.", "values": {"conductivity_W_per_m_K": 0.62, "conductivity_by_axis_W_per_m_K": {"a": 0.71, "b": 0.66, "c": 0.5}, "isotopically_pure_conductivity_W_per_m_K": 0.62, "conductivity_in_100_nm_grains_W_per_m_K": 0.56, "conductivity_by_axis_within_one_100_nm_grain_W_per_m_K": {"a": 0.66, "b": 0.6, "c": 0.43}, "frequency_below_which_heat_is_carried_in_100_nm_grains_cm-1": {"50%": 67, "90%": 133}, "percent_of_heat_by_the_lowest_three_branches_in_100_nm_grains": 22, "lattice_thermal_diffusivity_mm2_per_s": 0.55, "isochoric_heat_capacity_MJ_per_m3_K": 1.13, "heat_carriers": {"median_free_path_nm": 3.4, "median_speed_km_per_s": 1.3, "median_lifetime_ps": 3.1, "percent_of_heat_capacity_that_carries_half_the_heat": 4.6}, "frequency_below_which_heat_is_carried_cm-1": {"50%": 60, "90%": 130}, "percent_of_heat_by_frequency_cm-1": {"0 to 20": 14, "20 to 40": 18, "40 to 60": 17, "60 to 80": 15, "80 to 100": 14, "100 to 120": 9, "120 to 140": 6, "140 to 160": 4, "over 160": 2}, "percent_of_heat_by_branch": {"1": 9, "2": 7, "3": 11, "4": 8, "5": 5, "6": 3, "7 to 30": 57}, "modes_that_carry_the_most_heat": [{"branch": 4, "at": "q = (1/15, 0, 1/7)", "equivalent_wavevectors": 4, "frequency_cm-1": 26, "speed_km_per_s": 3.7, "lifetime_ps": 17, "percent_of_heat": 3.5}, {"branch": 3, "at": "q = (0, 0, 1/7)", "equivalent_wavevectors": 2, "frequency_cm-1": 12, "speed_km_per_s": 2.4, "lifetime_ps": 47, "percent_of_heat": 2.4}, {"branch": 1, "at": "q = (0, 1/9, 0)", "equivalent_wavevectors": 2, "frequency_cm-1": 9, "speed_km_per_s": 1.9, "lifetime_ps": 58, "percent_of_heat": 1.9}, {"branch": 1, "at": "q = (1/15, 0, 1/7)", "equivalent_wavevectors": 4, "frequency_cm-1": 12, "speed_km_per_s": 1.7, "lifetime_ps": 42, "percent_of_heat": 1.8}, {"branch": 2, "at": "q = (0, 1/9, 0)", "equivalent_wavevectors": 2, "frequency_cm-1": 10, "speed_km_per_s": 2.1, "lifetime_ps": 46, "percent_of_heat": 1.8}, {"branch": 5, "at": "q = (1/15, 1/9, 2/7)", "equivalent_wavevectors": 8, "frequency_cm-1": 40, "speed_km_per_s": 2.9, "lifetime_ps": 8.9, "percent_of_heat": 1.7}, {"branch": 1, "at": "q = (1/15, 1/9, 1/7)", "equivalent_wavevectors": 8, "frequency_cm-1": 15, "speed_km_per_s": 1.7, "lifetime_ps": 20, "percent_of_heat": 1.7}, {"branch": 2, "at": "q = (1/15, 0, 0)", "equivalent_wavevectors": 2, "frequency_cm-1": 11, "speed_km_per_s": 2.4, "lifetime_ps": 20, "percent_of_heat": 1.0}], "heat_capacity_weighted_anharmonic_linewidth_percent_of_frequency": 6.7, "that_linewidth_without_four_phonon_scattering_percent": 2.9, "cubic_forces_at_classical_thermal_displacements_percent_of_harmonic": 19, "four_phonon_percent_of_heat_carrying_phonons_scattering": 20, "tunnelling_percent_of_conductivity": 18}, "structure": {"origin_choice": 2, "cell": {"a": 4.816, "b": 7.645, "c": 9.748}, "sites": [["Sr", "2a", 0.25, 0.25, 0.0714], ["Sr", "4e", 0.25, 0.012, 0.6596], ["Bi", "2b", 0.25, 0.75, 0.1524], ["As", "2a", 0.25, 0.25, 0.3938]], "relaxed_in": "r²SCAN+rVV10", "starting_structure": "a guess, made by putting other elements into another crystal's structure, and relaxing or resizing it with learned potentials"}, "ground_state": {"method": "r²SCAN+rVV10", "program": "dft", "energy_above_hull_meV_per_atom": 0, "magnetic_order": "none"}, "notes_on_the_results": {"notes": ["The conductivity would be 74% higher without four-phonon scattering, and 1% lower in the relaxation-time approximation. The rise without four-phonon scattering is more than those collisions' share suggests, partly since it rests on modes with little other scattering, which are sampled coarsely.", "Our own correction for the longest sound waves, which phono3py's mesh samples poorly, gives 6% of the conductivity.", "The grains' walls are taken to scatter every phonon. The conductivity in grains includes 0.11 W/(m K) of tunnelling, which was calculated again with the walls' scattering added to the modes' widths. The values by axis within one grain include tunnelling.", "Tunnelling isn't calculated again for the mean values without four-phonon scattering and with one isotope of each element, but is held at 0.11 W/(m K).", "By the fitted force constants, the lowest optical mode at Γ is 9 cm⁻¹, moving the atoms mostly along b, with 78% of its kinetic energy on Sr (71% on Sr1) and 21% on Bi; and the lowest mode of the waves that double the cell, at q = (0, 0, 1/2), is 16 cm⁻¹, moving the atoms mostly along b, with 75% of its kinetic energy on Sr (72% on Sr1) and 24% on Bi. Under 40 cm⁻¹ the fit can be off by tens of cm⁻¹, and can hide a weak instability. A mode can be low because its atoms are heavy, so these shares needn't show which atom is held most loosely.", "At 300 K its phonons are strongly damped. Heat then also shifts their frequencies, which is left out, and can change the value by a third or more.", "In its harmonic spectrum, by frozen waves, a mode at Γ or on the zone's boundary is too soft, beside the calculation's noise, to be sure of its frequency or that it's real.", "The remaining notes are on the crystal's structure and ground state.", "Learned potentials relaxed some other structures of this formula and put them higher, and DFT didn't calculate them, so one may still be lower."]}, "run_times": {"this_property": ["Drawing of randomly displaced supercells: 1 s on 4 vCPUs (AMD EPYC).", "r²SCAN+rVV10 single point, 132 runs: from 9 s (40 atoms, 4 k-points) to 30 s (50 atoms, 2×2×2 k-mesh) on 16 vCPUs (AMD EPYC), summing to 34 min.", "r²SCAN DFPT permittivity and Born charges with their ground state (10 atoms, 60 k-points, 160-point k-mesh for the density and further k-points of its own for the field's response): 1.8 min on 16 vCPUs (AMD EPYC).", "phono3py and FourPhonon, phonon Boltzmann transport with three-phonon scattering and randomly sampled four-phonon processes, after a fit of force constants to given forces (10 atoms, 945 three-phonon q-points): 3.5 min on 16 vCPUs (AMD EPYC).", "Together these used 10 vCPU-hours."]}}